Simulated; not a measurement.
{"formula": "Mg3Au2Sn", "space_group": "P4/mmm", "property": "surface energy and work function", "of": {"face": "(1 0 1)", "termination": "Au, with Mg at 0.17 Å beneath it as cut"}, "method": {"name": "r²SCAN on a slab", "program": "dft", "known_error": "In our r²SCAN tests, work functions were 0.2 eV too low on average and up to 0.7 (37 faces of 16 crystals), and five elements' mean surface energies within 21% of measurement; compounds' are untested."}, "notes": ["The surface stress is rough: in our test on one face of a metal, it went from 0.8 to 1.9 N/m with the mesh and the thickness.", "The cut breaks 21.3 Mg–Au (2.82 to 2.83 Å), 10.7 Mg–Sn (3.22 Å), 8.0 Au–Au (3.26 to 3.28 Å), 8.0 Mg–Mg (3.26 Å) and 2.7 Sn–Sn (3.26 Å) bonds per nm², for the two new faces together.", "The slab is bare and stoichiometric. A learned potential (PET-OMat) chose its cut and starting positions, from which r²SCAN relaxed it. A reconstruction may have been missed, and no other thickness was tried.", "The values leave out spin–orbit coupling."], "values": {"surface_energy_J_per_m2": 0.92, "work_function_eV": 3.95, "tensile_surface_stress_averaged_over_directions_N_per_m": 1.1, "outer_atoms_move_out_from_slab_middle_A": {"Au": -0.15}}, "structure": {"cell": {"a": 3.258, "c": 11.04}, "sites": [["Mg", "1a", 0, 0, 0], ["Mg", "2g", 0, 0, 0.2961], ["Au", "2h", 0.5, 0.5, 0.1483], ["Sn", "1d", 0.5, 0.5, 0.5]], "relaxed_in": "r²SCAN", "starting_structure": "a calculated one, made by putting other elements into a structure from the Materials Project or the Crystallography Open Database and relaxing it with the learned potential PET-OMat", "slab": {"atoms": 30, "thickness_A": 15.6, "surface_cell": {"a": 3.26, "b": 11.51, "gamma": 90.0}}}, "ground_state": {"method": "r²SCAN", "program": "dft", "energy_above_hull_meV_per_atom": 56, "magnetic_order": "none"}, "run_times": {"this_property": ["The learned potential PET-OMat, first guess at the structure, which DFT may not use (6 atoms): 10 s on 4 vCPUs (AMD EPYC).", "The learned potential PET-OMat, screening and relaxations of candidate slabs, 3 runs (at most 112 atoms): from 45 s (1 face) to 2.3 min (14 faces) on 16 vCPUs, summing to 4.0 min.", "r²SCAN relaxation in a fixed cell (6 atoms, 144 k-points, cell with vacuum, 5 steps): 33 s on 4 vCPUs (Intel Xeon).", "r²SCAN relaxation in a fixed cell, 5 runs (cell with vacuum): from 10 s (12 atoms, 72 k-points, 3 steps) to 3.2 min (60 atoms, 24 k-points, 6 steps) on 16 vCPUs, summing to 6.2 min.", "r²SCAN single point, 4 runs (6 atoms): from 27 s (1,734 k-points) to 67 s (1,785 k-points) on 4 vCPUs (Intel Xeon), summing to 2.7 min.", "r²SCAN single point, 7 runs: from 10 s (12 atoms, 918 k-points) to 91 s (30 atoms, 85 k-points, cell with vacuum) on 16 vCPUs, summing to 5.6 min.", "Together these used 4.4 vCPU-hours.", "These runs were for 6 cuts of its faces together."]}}